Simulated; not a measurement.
{"formula": "Zn2ICl3", "space_group": "Pmm2", "property": "refractive index and optical absorption", "method": {"name": "r²SCAN+rVV10 by independent particles, moved to HSE06's gap, without excitons, local fields, phonons or spin–orbit coupling", "program": "dft", "known_error": "In our tests on 54 crystals with direct gaps over 1.2 eV, it missed the refractive index measured below the gap by 3% on average, while Abbe numbers were about a quarter too high, and absorption near the edge was often only half the measured."}, "notes": ["Local fields would lower the index and the absorption most for light polarised perpendicular to its layers. In our tests on four layered semiconductors, that index less the one within the layers was 0.2 to 0.6 too high, so a large birefringence may be half the real one, and a small one many times too small or of the wrong sign. If p, d or f levels of I form a band edge, spin–orbit coupling mixes them, which can brighten a weak or forbidden transition, though not one that parity forbids, and can shrink the spread between polarisations.", "The onsets share the error of HSE06's gap. In our tests on 31 oxides and halides of Zn, Cd, Ga, In, Ge, Sn or Sb, HSE06's gap was nearly always narrower than the measured one, by 0.55 eV on average.", "The remaining notes are on the crystal's structure and ground state.", "The gap of a halide in r²SCAN+rVV10 is typically 25 to 35% too narrow, by our tests."], "caution": "Some of these results are doubtful; see the notes after them.", "structure": {"cell": {"a": 3.79, "b": 3.9, "c": 10.717}, "sites": [["Zn", "1a", 0, 0, 0], ["Zn", "1d", 0.5, 0.5, 0.4624], ["I", "1b", 0, 0.5, 0.8429], ["Cl", "1b", 0, 0.5, 0.3438], ["Cl", "1c", 0.5, 0, 0.122], ["Cl", "1c", 0.5, 0, 0.5778]], "relaxed_in": "r²SCAN+rVV10", "starting_structure": "a calculated one from the Open Quantum Materials Database"}, "values": {"refractive_index_at_long_wavelengths": 1.89, "electronic_permittivity": 3.56, "refractive_index_at_589_nm": 1.93, "refractive_index_at_589_nm_by_polarisation": {"along a": 1.89, "along b": 1.98, "along c": 1.92}, "birefringence_at_long_wavelengths": 0.076, "birefringence_at_589_nm": 0.09, "abbe_number": 30, "onset_of_direct_absorption_at_1_per_μm_eV": 4.1, "onset_above_band_gap_eV": 1.28, "onset_of_direct_absorption_at_10_per_μm_eV": 5.51, "direct_absorption_at_589_nm_per_μm": 0, "efficiency_of_an_ideal_solar_cell_0.5_μm_thick_by_direct_absorption_percent": 0.6}, "ground_state": {"method": "r²SCAN+rVV10", "program": "dft", "energy_above_hull_meV_per_atom": 33, "magnetic_order": "none"}, "notes_on_the_results": {"notes": ["Every transition is moved up by 0.73 eV, which makes the least direct gap 3.19 eV, as in HSE06. The band gap in HSE06 is 2.81 eV, and without phonons nothing is absorbed between the two.", "The transition across r²SCAN+rVV10's least direct gap, at Γ, is weak: its Kane energy 2|p|²/m is 0.26 eV, as a mean over polarisations (0.79 along a, 0.00 along b and 0.00 along c). The first transition at that point whose mean Kane energy is 1 eV or more lies 0.77 eV higher.", "Direct absorption that is under 1 per μm, but can still matter in a thick piece, begins at the least direct gap of 3.19 eV.", "Some polarisation reaches 1 per μm at 3.99 eV, and at 5.17 eV all of them do, a spread of 1.18 eV. By axis, it is first reached at 5.17 eV along a, 3.99 eV along b and 4.63 eV along c.", "Up to 10 eV, the mean ε₂, smoothed by 0.1 eV, has peaks of 5.4 at 8.1 eV and 5.8 at 8.9 eV.", "Sunlight (AM1.5G) offers 3.0 mA/cm² above the band gap of 2.81 eV, of which a film 500 nm thick on a mirror, with no reflection at its front, absorbs 0.2 by direct transitions. With only the radiative loss of a perfect absorber with that gap, a film's efficiency would be 0.6%. With so indirect a gap a real film also absorbs with a phonon's help, as silicon does, and could be far more efficient.", "Spin–orbit coupling, which is left out, narrows the least direct gap by 0.14 eV, and may move the onsets by as much."]}, "run_times": {"this_property": ["HSE06 single point with band energies (6 atoms, 72 k-points, bands at 3 k-points): 16 s on 16 vCPUs (Intel Xeon).", "r²SCAN+rVV10 single point with independent-particle optics (6 atoms, 100 k-points, 50-point k-mesh for the optics, 61 bands, k·p interpolation between the k-points): 18 s on 4 vCPUs (AMD EPYC).", "r²SCAN+rVV10 single point with independent-particle optics (6 atoms, 100 k-points, 1 k-point for the optics, 12 empty bands): 13 s on 4 vCPUs (AMD EPYC).", "Together these used 6.3 vCPU-minutes."]}}